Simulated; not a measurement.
{"material": "Pb(111) on TiC(001) (rock salt structure)", "family": "metal films on conducting carbides and nitrides", "design": {"metal": "Pb(111)", "substrate": "TiC(001)"}, "interface": "Pb(111) on TiC(001) (rock salt structure)", "metal_structure": "fcc", "model": "A clean film on a clean face, at 0 K. It is strained to a common cell with at least six of its atoms to a layer, and never to a smaller one or a multiple of that, even where the two lattices match, so it usually meets the face at many different sites. The work of adhesion is the work to part them, or twice the metal's surface energy if that is less. The contact angle follows from it by the Young–Dupré equation.", "method": "r²SCAN+rVV10 with PAW at 450 eV, in the DFT code. The learned potential PET-MAD searched for the face's reconstruction and the film's placing, and DFT relaxed the lowest that it found, with the ceramic's lower half held and the film's outer layers rigid. There is no dipole correction. Each material's crystal and surface energy, and an insulator's band edges, were calculated once beforehand, and aren't among this design's timed runs.", "check_against_measurements": {"summary": "The work of adhesion was compared with published wetting, mostly read at second hand (Samsonov 1980, Xiao 1996, Nicholas 1998, Frage 2002, and others). Nearly all is of liquid drops, whose works were divided by 0.78, the median ratio of the liquids' measured tensions to the calculated surface energies. Only six pairs on these crystals were scored, too few for a verdict. Changes between Ag, Cu, Co and Ni on TiN were 0.89 J/m² off, against 1.68 for predicting none. The one change of substrate was 2.7 J/m² off, against a single doubtful angle for Co on ZrN, so the least change is supported only for a change of metal. On TiN and TiC, Ag, Cu, Co and Sn came out 0.5 to 1.2 J/m² too high. Pairs that reacted in the laboratory or were disputed were left out, though some are allowed here, such as Co on TiC. The angle was not scored, and the height is unchecked. Those six are all on the rock salt structure. Two that were found later, Cu on Mo₂C and Ag on Ti₂SnC, were missed by 0.1 and 0.2 J/m². The second was calculated to wet fully, so its value is just twice silver's surface energy. The other structures are unchecked, as are films of Sb, Bi and compounds.", "properties": {"work of adhesion": {"bar": "missed, with an error in a change of 1.30 J/m² where at most 0.45 was allowed, on 4 independent changes where 8 were needed", "least_change_taken_as_resolved": "1.5 J/m²"}}}, "work_of_adhesion_J_per_m2": 0.93, "work_to_part_J_per_m2": 1.06, "work_to_part_before_sides_relax_J_per_m2": 1.38, "work_to_part_by_PET_MAD_J_per_m2": 0.91, "given_back_as_sides_relax_J_per_m2": {"film": 0.32, "ceramic": 0.01}, "contact_angle_degrees": 0, "metal_surface_energy_J_per_m2": 0.47, "ceramic_surface_energy_mean_of_both_faces_J_per_m2": 2.1, "first_layer_above_highest_ceramic_atom_angstrom": 2.53, "first_layer_to_nearest_ceramic_atom": {"Pb–C": {"least_angstrom": 2.44, "mean_angstrom": 2.63, "film_atoms": 7, "film_atoms_near_the_least": 5, "near_means_within_angstrom": 0.35}, "Pb–Ti": {"least_angstrom": 3.16, "mean_angstrom": 3.22, "film_atoms": 7, "film_atoms_near_the_least": 7, "near_means_within_angstrom": 0.35}}, "in_the_top_angstrom_of_a_cell_of_the_bare_face": "1 C and 1 Ti", "area_angstrom2": 74.7, "film_principal_strains": [0.0071, -0.0032], "angle_as_laid_between_film_shortest_in_plane_bond_and_face_shortest_repeat_degrees": 0.0, "k_mesh": [4, 2, 1], "structure_relaxed_by_PET_MAD": {"cell_angstrom": [[-6.111, 0.0, 0.0], [-3.055, -12.221, 0.0], [0.0, 0.0, 29.031]], "elements": ["C", "C", "C", "C", "C", "C", "C", "C", "Ti", "Ti", "Ti", "Ti", "Ti", "Ti", "Ti", "Ti", "C", "C", "C", "C", "C", "C", "C", "C", "Ti", "Ti", "Ti", "Ti", "Ti", "Ti", "Ti", "Ti", "C", "C", "C", "C", "C", "C", "C", "C", "Ti", "Ti", "Ti", "Ti", "Ti", "Ti", "Ti", "Ti", "C", "C", "C", "C", "C", "C", "C", "C", "Ti", "Ti", "Ti", "Ti", "Ti", "Ti", "Ti", "Ti", "Pb", "Pb", "Pb", "Pb", "Pb", "Pb", "Pb", "Pb", "Pb", "Pb", "Pb", "Pb", "Pb", "Pb", "Pb", "Pb", "Pb", "Pb", "Pb", "Pb", "Pb", "Pb", "Pb", "Pb", "Pb", "Pb", "Pb", "Pb"], "positions_angstrom": [[-4.583, -7.639, 5.5], [-4.583, -4.584, 5.5], [-4.583, -1.529, 5.5], [-7.638, -7.639, 5.5], [-1.527, -4.584, 5.5], [-1.527, -1.529, 5.5], [-4.583, -10.695, 5.5], [-7.638, -10.695, 5.5], [-6.11, -9.166, 5.599], [-6.11, -6.111, 5.599], [-6.11, -3.056, 5.599], [-3.055, -9.166, 5.599], [-3.055, -6.111, 5.599], [-3.055, -3.056, 5.599], [-3.055, -0.0, 5.599], [-6.11, -0.0, 5.599], [-6.111, -9.166, 7.687], [-6.111, -6.111, 7.687], [-6.111, -3.055, 7.687], [-3.055, -9.166, 7.687], [-3.055, -6.111, 7.687], [-3.055, -3.055, 7.687], [-3.055, 0.0, 7.687], [0.0, 0.0, 7.687], [-4.583, -7.638, 7.687], [-4.583, -4.583, 7.687], [-4.583, -1.528, 7.687], [-7.638, -7.638, 7.687], [-1.528, -4.583, 7.687], [-1.528, -1.528, 7.687], [-4.583, -10.694, 7.687], [-7.638, -10.694, 7.687], [-4.578, -7.641, 9.86], [-4.579, -4.585, 9.855], [-4.582, -1.53, 9.857], [-7.639, -7.64, 9.859], [-1.527, -4.585, 9.856], [-1.524, -1.53, 9.856], [-4.578, -10.695, 9.861], [-7.639, -10.695, 9.861], [-6.108, -9.165, 9.83], [-6.108, -6.116, 9.826], [-6.108, -3.057, 9.825], [-3.053, -9.165, 9.834], [-3.053, -6.112, 9.828], [-3.053, -3.05, 9.825], [-3.053, 0.007, 9.828], [0.003, 0.005, 9.83], [-6.108, -9.164, 12.031], [-6.108, -6.113, 12.039], [-6.108, -3.063, 12.043], [-3.053, -9.164, 12.053], [-3.053, -6.102, 12.046], [-3.052, -3.045, 12.047], [-6.108, -12.217, 12.038], [-3.053, -12.225, 12.048], [-4.593, -7.636, 11.939], [-4.582, -4.584, 11.914], [-4.574, -1.524, 11.92], [-7.621, -7.636, 11.938], [-1.52, -4.583, 11.916], [-1.528, -1.524, 11.918], [-4.595, -10.693, 11.943], [-7.619, -10.692, 11.944], [-6.094, -3.626, 14.546], [-9.15, -2.408, 14.574], [-6.108, -0.224, 14.515], [-6.103, -7.31, 14.761], [-9.164, -5.844, 14.514], [-12.216, -10.954, 14.783], [-9.165, -9.148, 14.517], [-9.125, -3.9, 17.795], [-6.07, -2.164, 17.812], [-9.121, -0.424, 17.724], [-9.115, -7.387, 17.854], [-12.174, -5.642, 17.724], [-9.115, -10.891, 17.857], [-12.168, -9.14, 17.736], [-11.134, -3.896, 20.671], [-8.079, -2.15, 20.671], [-5.024, -0.404, 20.671], [-11.134, -7.387, 20.671], [-8.079, -5.642, 20.671], [-11.134, -10.879, 20.671], [-8.079, -9.133, 20.671], [-7.06, -3.896, 23.531], [-10.116, -2.15, 23.531], [-7.06, -0.404, 23.531], [-7.06, -7.388, 23.531], [-10.116, -5.642, 23.531], [-13.171, -10.879, 23.531], [-10.116, -9.133, 23.531]]}, "structure_relaxed_by_DFT": {"cell_angstrom": [[-6.111, 0.0, 0.0], [-3.055, -12.221, 0.0], [0.0, 0.0, 29.031]], "elements": ["C", "C", "C", "C", "C", "C", "C", "C", "Ti", "Ti", "Ti", "Ti", "Ti", "Ti", "Ti", "Ti", "C", "C", "C", "C", "C", "C", "C", "C", "Ti", "Ti", "Ti", "Ti", "Ti", "Ti", "Ti", "Ti", "C", "C", "C", "C", "C", "C", "C", "C", "Ti", "Ti", "Ti", "Ti", "Ti", "Ti", "Ti", "Ti", "C", "C", "C", "C", "C", "C", "C", "C", "Ti", "Ti", "Ti", "Ti", "Ti", "Ti", "Ti", "Ti", "Pb", "Pb", "Pb", "Pb", "Pb", "Pb", "Pb", "Pb", "Pb", "Pb", "Pb", "Pb", "Pb", "Pb", "Pb", "Pb", "Pb", "Pb", "Pb", "Pb", "Pb", "Pb", "Pb", "Pb", "Pb", "Pb", "Pb", "Pb"], "positions_angstrom": [[-4.583, -7.639, 5.5], [-4.583, -4.584, 5.5], [-4.583, -1.529, 5.5], [-7.638, -7.639, 5.5], [-1.527, -4.584, 5.5], [-1.527, -1.529, 5.5], [-4.583, -10.695, 5.5], [-7.638, -10.695, 5.5], [-6.11, -9.166, 5.599], [-6.11, -6.111, 5.599], [-6.11, -3.056, 5.599], [-3.055, -9.166, 5.599], [-3.055, -6.111, 5.599], [-3.055, -3.056, 5.599], [-3.055, -0.0, 5.599], [-6.11, -0.0, 5.599], [-6.111, -9.166, 7.687], [-6.111, -6.111, 7.687], [-6.111, -3.055, 7.687], [-3.055, -9.166, 7.687], [-3.055, -6.111, 7.687], [-3.055, -3.055, 7.687], [-3.055, 0.0, 7.687], [0.0, 0.0, 7.687], [-4.583, -7.638, 7.687], [-4.583, -4.583, 7.687], [-4.583, -1.528, 7.687], [-7.638, -7.638, 7.687], [-1.528, -4.583, 7.687], [-1.528, -1.528, 7.687], [-4.583, -10.694, 7.687], [-7.638, -10.694, 7.687], [-4.581, -7.636, 9.853], [-4.583, -4.581, 9.854], [-4.585, -1.527, 9.853], [-7.642, -7.637, 9.853], [-1.53, -4.582, 9.854], [-1.527, -1.527, 9.852], [-4.581, -10.693, 9.853], [-7.642, -10.693, 9.853], [-6.112, -9.165, 9.824], [-6.111, -6.113, 9.822], [-6.112, -3.054, 9.823], [-3.056, -9.165, 9.83], [-3.056, -6.113, 9.826], [-3.056, -3.055, 9.824], [-3.057, 0.005, 9.822], [-0.001, 0.005, 9.826], [-6.113, -9.165, 12.024], [-6.112, -6.114, 12.033], [-6.112, -3.064, 12.042], [-3.058, -9.164, 12.05], [-3.057, -6.101, 12.046], [-3.056, -3.044, 12.04], [-6.113, -12.216, 12.03], [-3.057, -12.227, 12.046], [-4.6, -7.637, 11.931], [-4.59, -4.583, 11.924], [-4.578, -1.521, 11.92], [-7.624, -7.638, 11.93], [-1.524, -4.586, 11.922], [-1.536, -1.524, 11.921], [-4.601, -10.692, 11.933], [-7.623, -10.692, 11.933], [-6.107, -3.639, 14.547], [-9.157, -2.427, 14.543], [-6.126, -0.25, 14.504], [-6.109, -7.278, 14.719], [-9.163, -5.824, 14.508], [-12.223, -10.965, 14.735], [-9.175, -9.149, 14.491], [-9.097, -3.836, 17.781], [-6.062, -2.142, 17.77], [-9.098, -0.354, 17.679], [-9.102, -7.331, 17.81], [-12.175, -5.648, 17.683], [-9.116, -10.853, 17.806], [-12.171, -9.115, 17.654], [-11.129, -3.919, 20.53], [-8.073, -2.173, 20.53], [-5.018, -0.427, 20.53], [-11.129, -7.41, 20.53], [-8.073, -5.664, 20.53], [-11.129, -10.902, 20.53], [-8.073, -9.156, 20.53], [-7.055, -3.919, 23.39], [-10.11, -2.173, 23.39], [-7.055, -0.427, 23.39], [-7.055, -7.41, 23.39], [-10.11, -5.665, 23.39], [-13.166, -10.902, 23.39], [-10.11, -9.156, 23.39]]}, "work_of_adhesion_is_capped": "The calculated work to part is larger than the metal's own work of cohesion, so the work of adhesion is the latter. The work to part is the interface's, and a margin of under about 0.1 J/m² doesn't settle which would break first.", "run_times": ["search of a film's placings with PET-MAD (92 atoms): 56 s on 16 vCPUs (AMD EPYC).", "r²SCAN+rVV10 relaxation of a slab, 5 runs (28 to 92 atoms): 28 to 241 s each on 16 vCPUs (AMD EPYC, Intel Xeon)."]}